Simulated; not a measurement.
{"formula": "Hf2NbIr", "space_group": "P4/mmm", "property": "Mössbauer parameters", "of": {"nucleus": "193Ir"}, "method": {"name": "r²SCAN", "program": "dft", "known_error": "These runs use the DFT code's usual PAW data, as the ground state did."}, "notes": ["The hyperfine field rests on the calculated magnetic order, leaves out its orbital and dipolar parts, which can be as large, and isn't given as a value. It has hardly been tested at this nucleus, and may be several times off.", "Spin–orbit coupling is left out, which can move the gradients at and beside Hf and Ir. In our tests it moved some heavy elements' by next to nothing, and Bi's in Bi₂Se₃ by over half.", "The gradients are those of the magnetic state, whose order, uneven filling of the orbitals or slight distortion can give a site a gradient or an asymmetry that the structure's symmetry forbids."], "caution": "The crystal's structure or ground state is in some doubt; see the notes after the results.", "structure": {"cell": {"a": 3.281, "c": 6.884}, "sites": [["Hf", "2g", 0, 0, 0.2646], ["Nb", "1c", 0.5, 0.5, 0], ["Ir", "1d", 0.5, 0.5, 0.5]], "relaxed_in": "r²SCAN", "starting_structure": "a calculated one from the Alexandria database"}, "values": {"sites": {"Ir": {"isomer_shift_mm_per_s": 1.32, "quadrupole_splitting_mm_per_s": -3.13, "Vzz_1e21_V_per_m2": -20.3, "asymmetry": 0, "Vzz_axis": "along c", "contact_hyperfine_field_T": null}}}, "ground_state": {"method": "r²SCAN", "program": "dft", "energy_above_hull_meV_per_atom": 97, "magnetic_order": "antiferromagnetic", "kind_of_order_is_decided_in_this_method": false}, "notes_on_the_results": {"notes": ["The parameters are for atoms at rest. Velocities are for the γ ray of 73 keV. The splitting has the sign of eQVzz, for the ground level's tabulated quadrupole moment Q of +751 mb (Stone, IAEA, INDC(NDS)-0833, 2021).", "At Ir the calculation gives a contact hyperfine field of size 2.0 T.", "By Löwdin's projections in the DFT code, Ir's d orbitals hold 7.99 electrons, and dxy + dx²−y² − (dxz + dyz)/2 − dz² is +0.08, with z along the axis of Vzz. These counts move charge from anions to cations, so they compare only between sites with like neighbours, and to about 0.03 electron. A positive imbalance makes Vzz more positive, but uneven p orbitals, which aren't counted, often outweigh it.", "The isomer shift is against Ir metal, from the density at the nucleus by a straight line that is fitted to the measured shifts of 7 sites. So few sites make the known error itself unsure, and five of them are complex ions, which we calculated in salts of our own choice.", "The remaining notes are on the crystal's structure and ground state.", "The magnetic order is undecided, since the lowest states are too close to rank with confidence. Only some starts reach its moments, and DFT often gives such a metal moments that the real one lacks, so this one's may not be real."]}, "run_times": {"this_property": ["r²SCAN single point with electric field gradients (8 atoms, 2,592 k-points, spin-polarised): 45 s on 16 vCPUs (AMD EPYC).", "r²SCAN single point with electric field gradients on a coarser k-mesh as a check (8 atoms, 1,200 k-points, spin-polarised): 1.8 min on 4 vCPUs (Intel Xeon).", "r²SCAN single point (8 atoms, 1,372 k-points, spin-polarised): 43 s on 16 vCPUs (AMD EPYC).", "Together these used 31 vCPU-minutes."]}}